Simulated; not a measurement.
{"formula": "LaNiTeO6", "space_group": "C2", "property": "refractive index and optical absorption", "method": {"name": "r²SCAN+U by independent particles, moved to HSE06's gap, without excitons, local fields, phonons or spin–orbit coupling", "program": "dft", "known_error": "We have no test on magnets, and in our tests on 54 other crystals with direct gaps over 1.2 eV, it missed the refractive index measured below the gap by 3% on average."}, "notes": ["The onsets share the error of HSE06's gap. In our tests on 44 magnetic insulators of 3d metals, HSE06 missed the measured gap, mostly an edge of absorption, by 0.7 eV on average, and was usually too wide.", "Coordinates of k are in the reciprocal axes of the conventional cell.", "The remaining notes are on the crystal's structure and ground state.", "In our tests on oxides, the gap in r²SCAN with a U missed measured ones by 0.5 eV on average, and was about as often too wide as too narrow.", "r²SCAN+U can choose the wrong magnetic order, or give one to a crystal that really has none."], "caution": "Some of these results are doubtful; see the notes after them.", "structure": {"cell": {"a": 5.211, "b": 8.67, "c": 5.25, "beta": 91.53}, "sites": [["La", "2a", 0, 0, 0], ["Ni", "2b", 0, 0.6725, 0.5], ["Te", "2b", 0, 0.336, 0.5], ["O", "4c", 0.1257, 0.509, 0.7034], ["O", "4c", 0.1738, 0.1968, 0.7231], ["O", "4c", 0.1887, 0.8226, 0.6947]], "relaxed_in": "r²SCAN+U (U = 2.4 eV on Ni)", "starting_structure": "a calculated one from the Alexandria database"}, "values": {"refractive_index_at_long_wavelengths": 2.06, "electronic_permittivity": 4.23, "refractive_index_at_589_nm": 2.17, "refractive_index_at_589_nm_by_polarisation": {"at 27° from c": 1.99, "at 29° from a": 2.2, "along b": 2.31}, "birefringence_at_long_wavelengths": 0.235, "birefringence_at_589_nm": 0.313, "abbe_number": null, "onset_of_direct_absorption_at_1_per_μm_eV": 2.54, "onset_above_band_gap_eV": 0.15, "onset_of_direct_absorption_at_10_per_μm_eV": 2.75, "direct_absorption_at_589_nm_per_μm": 0, "efficiency_of_an_ideal_solar_cell_0.5_μm_thick_by_direct_absorption_percent": 8.4}, "ground_state": {"method": "r²SCAN+U", "program": "dft", "energy_above_hull_meV_per_atom": 0, "magnetic_order": "ferromagnetic", "kind_of_order_is_decided_in_this_method": false}, "notes_on_the_results": {"notes": ["Every transition is moved up by 1.51 eV, which makes the least direct gap 2.54 eV, as in HSE06. The band gap in HSE06 is 2.39 eV, and without phonons nothing is absorbed between the two.", "The transition across r²SCAN+U's least direct gap, at the zone-boundary point k = (0, 1, 0.5), is weak: its Kane energy 2|p|²/m is 0.09 eV, as a mean over polarisations. The first transition at that point whose mean Kane energy is 1 eV or more lies 3.05 eV higher.", "Some polarisation reaches 1 per μm at 2.54 eV, and at 2.70 eV all of them do, a spread of 0.15 eV. The first polarisation lies at 4° from a and the last nearly perpendicular to the ab plane, 90° apart.", "Up to 10 eV, the mean ε₂, smoothed, has 5 peaks, of which the lowest in energy and the most prominent are 1.4 at 2.8 eV, 2.6 at 3.7 eV, 3.4 at 5.6 eV and 3.5 at 9.1 eV.", "The mean index rises by 0.2641 from 656 to 486 nm, for an Abbe number of 4.4, which doesn't count, since the crystal absorbs at or near those wavelengths.", "Sunlight (AM1.5G) offers 7.6 mA/cm² above the band gap of 2.39 eV, of which a film 500 nm thick on a mirror, with no reflection at its front, absorbs 4.4 by direct transitions. With only the radiative loss of a perfect absorber with that gap, a film's efficiency would be 8.4%. That is as uncertain as the absorption near the edge.", "The shift exceeds the gap that it corrects, so the strength of the absorption near the edge is uncertain. Where that absorption is strong, the index is uncertain too, even at long wavelengths. In a magnet one shift for all transitions is crude, and those within an ion's own shell, which colour many such crystals, are missing. If p, d or f levels of Te form a band edge, spin–orbit coupling mixes them, which can brighten a weak or forbidden transition, though not one that parity forbids, and can shrink the spread between polarisations. r²SCAN+U misplaces the f levels of La, so the transitions from or to them are unreliable.", "The remaining notes are on the crystal's structure and ground state.", "The magnetic order is undecided, since the lowest states are too close to rank with confidence.", "The gap depends on the order: in r²SCAN+U and on the same k-points, another state, with opposed spins and no net moment, has a gap that is 0.11 eV wider."]}, "run_times": {"this_property": ["HSE06 single point with band energies (9 atoms, 63 k-points, bands at 9 k-points, spin-polarised): 48 s on 16 vCPUs (AMD EPYC).", "r²SCAN+U single point with independent-particle optics, 2 runs (9 atoms, 384 k-points, spin-polarised): 57 s (1 k-point for the optics, 30 empty bands) and 4.1 min (44 empty bands) on 16 vCPUs (AMD EPYC).", "Together these used 94 vCPU-minutes."]}}